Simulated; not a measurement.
{"formula": "CrSbF10", "space_group": "P2_1/c", "property": "relaxed structure and formation energy", "method": {"name": "r²SCAN+U+rVV10 (U = 1 eV on Cr)", "program": "dft", "known_error": "On oxides and halides with a U in our tests, it missed measured formation enthalpies by 0.03 eV per atom and volumes by 2% on average; but in 131 F-rich crystals, r²SCAN+rVV10, mostly without a U, made every volume smaller than the measured one, by 6% on average. Its competing phases and elements may have used one too. Put on one zero, their energies agreed within 0.13 meV per atom in nine of ten, but about one magnetic run in fifty ended in another state."}, "notes": ["The values with spin–orbit coupling rest on a further run, with no atom moved and the spins started along c. All the others leave it out.", "The hull is built from a list of measured and predicted phases of these elements, in the same method. Most of those were relaxed by a learned potential and then loosely by DFT, which in a few left the potential's cell as it was.", "The energies of the metals with a U, and of O₂, F₂ and Cl₂, each have a shift that is fitted to measured formation enthalpies.", "In our tests on fluorides of Cr and Co, the method favoured the metal's higher valence by about 0.2 eV per metal atom, which bears on the energy above the hull.", "A label such as Sb1 counts that element's sites, in the structure's order.", "The formation energy is relative to Cr's fitted energy, rhombohedral Sb and F₂'s fitted energy.", "Our list of phases has no other structure of this formula, so none was compared.", "In our tests on five chlorides and bromides, the gap in r²SCAN with a U was up to 1.5 eV too narrow. We have tested no fluoride, whose gap may be several eV too narrow.", "r²SCAN+U+rVV10 can choose the wrong magnetic order, or give one to a crystal that really has none."], "caution": "Some of these results are doubtful; see the notes after them.", "structure": {"cell": {"a": 5.354, "b": 9.859, "c": 11.879, "beta": 99.41}, "sites": [["Cr", "4e", 0.3306, 0.2451, 0.2106], ["Sb", "2a", 0, 0, 0], ["Sb", "2c", 0, 0, 0.5], ["F", "4e", 0.0388, 0.1968, 0.2308], ["F", "4e", 0.0856, 0.5788, 0.6445], ["F", "4e", 0.1296, 0.0856, 0.6482], ["F", "4e", 0.1825, 0.6571, 0.0459], ["F", "4e", 0.2098, 0.159, 0.0546], ["F", "4e", 0.2723, 0.0688, 0.4377], ["F", "4e", 0.2813, 0.5797, 0.453], ["F", "4e", 0.4143, 0.1741, 0.8362], ["F", "4e", 0.4576, 0.6848, 0.8617], ["F", "4e", 0.4919, 0.1012, 0.2504]], "relaxed_in": "r²SCAN+U+rVV10 (U = 1 eV on Cr)", "before_relaxation": {"source": "a calculated one from the Materials Project", "space_group": "P2_1/c", "cell": {"a": 5.47, "b": 10.071, "c": 11.927, "beta": 99.62}, "sites": [["Cr", "4e", 0.3318, 0.2441, 0.2055], ["Sb", "2a", 0, 0, 0], ["Sb", "2c", 0, 0, 0.5], ["F", "4e", 0.0459, 0.1992, 0.2295], ["F", "4e", 0.0775, 0.574, 0.6457], ["F", "4e", 0.1379, 0.0897, 0.6436], ["F", "4e", 0.1752, 0.6541, 0.0499], ["F", "4e", 0.205, 0.1565, 0.0524], ["F", "4e", 0.2656, 0.0601, 0.4331], ["F", "4e", 0.278, 0.5807, 0.4576], ["F", "4e", 0.4224, 0.1735, 0.8296], ["F", "4e", 0.4616, 0.6909, 0.8701], ["F", "4e", 0.4879, 0.1018, 0.2465]]}}, "values": {"formation_energy_eV_per_atom": -2.369, "energy_above_hull_meV_per_atom": 0, "band_gap_eV": 1.15, "gap_is_direct": false, "least_direct_gap_eV": 1.16, "density_g_per_cm3": 3.91, "volume_Å3_per_atom": 12.89, "magnetic_order": "ferromagnetic", "kind_of_order_is_decided_in_this_method": false, "net_moment_μB_per_formula_unit": 1.0, "formation_energy_with_spin_orbit_eV_per_atom": -2.365, "band_gap_with_spin_orbit_eV": 1.15, "dimensions_of_bonding": 1, "is_polar": false, "nearest_neighbours_Å": {"Cr–F": 1.68, "Sb–F": 1.86}, "neighbours": {"Cr": "6 F (4 at 1.68 to 1.69 and 2 at 2.05 to 2.06 Å) [CrF₆ octahedron, uneven bonds, angles 81 to 100°]", "Sb1 and Sb2": "6 F at 1.86 to 1.97 Å [SbF₆ octahedron]", "F1, F8, F9 and F10": "1 Cr at 1.68 to 1.69 Å", "F2, F4, F6 and F7": "1 Sb at 1.86 to 1.87 Å", "F3 and F5": "1 Sb at 1.97 Å and 1 Cr at 2.05 to 2.06 Å (Sb–F–Cr 135 to 139°)"}, "shortest_distances_of_other_pairs_Å": {"Cr–Sb": 3.71}, "lowest_mixture_of_other_formulas": [{"formula": "CrF5", "space_group": "Pbcm", "share_of_atoms": 0.5, "formation_energy_eV_per_atom": -2.287, "structure_is_from": "the Materials Project"}, {"formula": "SbF5", "space_group": "I4/m", "share_of_atoms": 0.5, "formation_energy_eV_per_atom": -2.413, "structure_is_by_analogy": true}], "energy_above_that_mixture_meV_per_atom": -19}, "notes_on_the_results": {"notes": ["DFT reaches this structure both by itself and after a learned potential has taken the relaxation's first steps. No distortion of lower symmetry was looked for, except any that an order of spins or orbitals brings, so the crystal may be unstable against one.", "The lowest orders that were compared lie within 1 meV per magnetic atom of each other, so in this method the crystal would order only below about 10 K, if at all, unless other pairs of spins couple more strongly.", "Through its 6 F, Cr shares corners with 2 Sb. Through its 6 F, each Sb shares corners with 2 Cr.", "The strongest bonds, judged by their lengths, form chains, and the shortest contact between those is F–F at 2.70 Å.", "The relaxed crystal is itself among the listed phases, one from the Materials Project, and the Materials Project or the COD lists a sample in its space group.", "The magnetic order is undecided, since the lowest states are too close to rank with confidence.", "Occupations of the d shells' natural orbitals, out of 1 for each spin, with U = 1 eV on Cr: Cr, majority 0.96, 0.40, 0.37 × 2, 0.34 and minority 0.36, 0.33, 0.30, 0.29, 0.21.", "The electrons with a U may settle in several states, and this is the lowest that a search found in this cell.", "The band gap is indirect, from Γ to the zone-boundary point k = (0.5, 0, 0). Both edges of the gap belong to the majority spin. The least direct gap within one spin lies at the zone-boundary point k = (0.5, 0, 0). Here k is in the reciprocal axes of the conventional cell."]}, "run_times": {"relaxation_and_ground_state": ["The learned potential PET-OMat, first guess at the structure, which DFT may not use (48 atoms): 13 s on 4 vCPUs (AMD EPYC).", "r²SCAN+U+rVV10 single point, 22 runs: from 9 s (48 atoms, 16 k-points, light settings) to 46 s (96 atoms, 12 k-points, spin-polarised, light settings) on 16 vCPUs (AMD EPYC), summing to 9.2 min.", "r²SCAN+U+rVV10 search for the lowest filling of the orbitals (48 atoms, 4 k-points, spin-polarised, light settings): 2.4 min on 16 vCPUs (AMD EPYC).", "r²SCAN+U+rVV10 search for the lowest filling of the orbitals, 2 runs (48 atoms, 4 k-points, spin-polarised, light settings): 50 s to 6.0 min each on 4 vCPUs (AMD EPYC).", "r²SCAN+U+rVV10 relaxation, 8 runs (spin-polarised): from 24 s (48 atoms, 16 k-points, 2 steps) to 2.7 min (48 atoms, 72 k-points, 2 steps) on 16 vCPUs (AMD EPYC), summing to 11 min.", "r²SCAN+U+rVV10 single point with band energies, 3 runs (48 atoms, spin-polarised): from 26 s (12 k-points, bands at 11 k-points) to 79 s (72 k-points, bands at 54 k-points) on 16 vCPUs (AMD EPYC), summing to 2.9 min.", "r²SCAN+U+rVV10+SOC single point with band energies (48 atoms, 12 k-points, bands at 11 k-points): 8.4 min on 16 vCPUs (AMD EPYC).", "Together these used 9.6 vCPU-hours."]}}